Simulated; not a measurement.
{"series": "Competing phases: rutile TiO₂ with 1 M for Ti and 2 F for O in 8 formula units, in the lowest arrangement found, stress-free", "what_changes": "M", "about": "These values are gathered from the members' own records, and the series may have further members that aren't given here. A pair of members is compared in the methods that have both. The methods disagree on it if two put it in opposite orders, each by more than any stated margin, and it's otherwise too close to tell if one is within that margin. Signs are counted likewise. A percentage is null where the mean size is within the margin. Agreement between methods doesn't show that they're right.", "quantities": [{"quantity": "the anatase phase's energy over the rutile one's, in meV per formula unit", "methods_and_checks": ["DFT in VASP at 0 K, in small ordered cells, from structures that the learned potential PET-MAD proposed. Each functional has its own relaxations, but for HSE06, which is on the r²SCAN+rVV10 structures. Of the checks against measurements that bear on such cells, r²SCAN+rVV10 passed none and missed 1, as the members' records say. A doped cell is one arrangement in one shape of cell, either of which can decide the sign of a change. Every method here puts undoped anatase, brookite and α-PbO₂-type TiO₂ below rutile, though all three are measured to lie above it."], "members": [{"member": "Ba", "note": "The rutile cell is partly rebuilt, since its framework has 4 bonds that the ideal phase lacks.", "r²SCAN+rVV10": -141.7, "PBEsol": -144.4, "LDA": -152.0, "HSE06": -173.6}, {"member": "Be", "r²SCAN+rVV10": 38.1, "PBEsol": -15.7, "LDA": 11.5, "HSE06": -35.6}, {"member": "Ca", "note": "The anatase cell ends in another form in the LDA than in r²SCAN+rVV10 and PBEsol, so their values are for different structures, in which some distances differ by about 2.3 Å or more, even at one volume.", "r²SCAN+rVV10": -29.2, "PBEsol": -79.1, "LDA": -42.3, "HSE06": -136.1}, {"member": "Mg", "r²SCAN+rVV10": 55.8, "PBEsol": -2.7, "LDA": 26.5, "HSE06": -20.7}, {"member": "Pb", "r²SCAN+rVV10": -123.2, "PBEsol": -133.1, "LDA": -135.9, "HSE06": -167.3}, {"member": "Sr", "r²SCAN+rVV10": -116.0, "PBEsol": -127.4, "LDA": -130.5, "HSE06": -159.4}, {"member": "Zn", "r²SCAN+rVV10": 66.7, "PBEsol": 5.5, "LDA": 35.4, "HSE06": -15.9}], "agreement": {"margin": 1.5, "all methods": {"on_each_member's_sign": {"agree": 4, "disagree": 3}, "on_each_pair's_order": {"agree": 21, "disagree": 0}}, "PBEsol against r²SCAN+rVV10": {"on_each_member's_sign": {"agree": 5, "disagree": 2}, "on_each_pair's_order": {"agree": 21, "disagree": 0}, "mean_difference": -35.3, "mean_absolute_difference_as_percent_of_the_mean_size": 43.4, "mean_absolute_difference_in_changes_between_members_as_percent_of_their_mean_size": 27.7}, "LDA against r²SCAN+rVV10": {"on_each_member's_sign": {"agree": 7, "disagree": 0}, "on_each_pair's_order": {"agree": 21, "disagree": 0}, "mean_difference": -19.7, "mean_absolute_difference_as_percent_of_the_mean_size": 24.1, "mean_absolute_difference_in_changes_between_members_as_percent_of_their_mean_size": 9.6}, "HSE06 against r²SCAN+rVV10": {"on_each_member's_sign": {"agree": 4, "disagree": 3}, "on_each_pair's_order": {"agree": 21, "disagree": 0}, "mean_difference": -65.6, "mean_absolute_difference_as_percent_of_the_mean_size": 80.4, "mean_absolute_difference_in_changes_between_members_as_percent_of_their_mean_size": 29.5}}}, {"quantity": "the α-PbO₂-type phase's energy over the rutile one's, in meV per formula unit", "methods_and_checks": ["DFT in VASP at 0 K, in small ordered cells, from structures that the learned potential PET-MAD proposed. Each functional has its own relaxations, but for HSE06, which is on the r²SCAN+rVV10 structures. Of the checks against measurements that bear on such cells, r²SCAN+rVV10 passed none and missed 1, as the members' records say. A doped cell is one arrangement in one shape of cell, either of which can decide the sign of a change. Every method here puts undoped anatase, brookite and α-PbO₂-type TiO₂ below rutile, though all three are measured to lie above it."], "members": [{"member": "Ba", "note": "The rutile cell is partly rebuilt, since its framework has 4 bonds that the ideal phase lacks. From some starts the learned potential relaxed the α-PbO₂-type cell into another structure, which it put about 16 meV per formula unit lower, so that cell is probably only metastable. The α-PbO₂-type cell is partly rebuilt, since its framework has 6 bonds that the ideal phase lacks.", "r²SCAN+rVV10": -59.9, "PBEsol": -36.9, "LDA": -50.0, "HSE06": -36.8}, {"member": "Be", "note": "The α-PbO₂-type cell is partly rebuilt, since its framework has 1 bond that the ideal phase lacks.", "r²SCAN+rVV10": -15.1, "PBEsol": -19.2, "LDA": -24.6, "HSE06": -2.7}, {"member": "Ca", "r²SCAN+rVV10": -33.0, "PBEsol": -23.8, "LDA": -26.9, "HSE06": -20.6}, {"member": "Mg", "r²SCAN+rVV10": -3.9, "PBEsol": 2.5, "LDA": -7.6, "HSE06": 20.4}, {"member": "Pb", "note": "The α-PbO₂-type cell is partly rebuilt, since its framework has 2 bonds that the ideal phase lacks. The functionals end in different forms of the α-PbO₂-type cell, whose framework's bonds number 50 in r²SCAN+rVV10, 47 in PBEsol and 49 in the LDA.", "r²SCAN+rVV10": -11.4, "PBEsol": 29.2, "LDA": -6.3, "HSE06": 60.1}, {"member": "Sr", "note": "The α-PbO₂-type cell ends in a different form in each functional, so their values are for different structures, in which some distances differ by about 1.4 Å or more, even at one volume. From one start the LDA relaxed the α-PbO₂-type cell into another structure, 37 meV per formula unit lower. The α-PbO₂-type cell is partly rebuilt, since in r²SCAN+rVV10 its framework has 6 bonds that the ideal phase lacks. The α-PbO₂-type cell is partly rebuilt, since in PBEsol its framework has 3 bonds that the ideal phase lacks. The α-PbO₂-type cell is partly rebuilt, since in the LDA its framework has 2 bonds that the ideal phase lacks. The functionals end in different forms of the α-PbO₂-type cell, whose framework's bonds number 53 in r²SCAN+rVV10, 47 in PBEsol and 50 in the LDA. HSE06's energy for the α-PbO₂-type cell isn't for the form that r²SCAN+rVV10 kept, but for another of that functional's relaxed forms, which HSE06 puts 38 meV per formula unit lower. ", "r²SCAN+rVV10": -41.9, "PBEsol": -1.6, "HSE06": 14.7}, {"member": "Zn", "r²SCAN+rVV10": 4.9, "PBEsol": 8.1, "LDA": 4.0, "HSE06": 18.7}]}]}